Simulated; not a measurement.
{"formula": "MnPS3", "space_group": "C2/m", "property": "phonon spectrum", "method": {"name": "harmonic phonons by finite displacements in r²SCAN+rVV10", "program": "The DFT code for the forces and phonopy 4.13 for the dynamical matrices, with our own scripts for the force constants, their interpolation and the sums", "known_error": "In our tests of r²SCAN on magnetic insulators, mostly with a U, the highest optical frequency at Γ, without any longitudinal shift, was typically 1% from the measured one and at worst 35% (17 crystals), and the entropy, which lacks the spins' part, up to 22% too low (4). Those tests had phonopy's usual interpolation, and not this one, which hasn't been tested against measurement. It's least sure for the softest sound waves, which it can make too stiff or too soft, and so for the displacements, above all in layers, chains or molecules."}, "notes": ["The force constants are from frozen waves at 6 distinct wavevectors, on a superlattice that is at least 12 Å across.", "The LO–TO splitting is from Born charges and ε∞ found by perturbation theory with PBEsol+U, on the crystal as relaxed in PBEsol+U, with a U of 3.9 eV on Mn, so the longitudinal modes and the highest frequency are less sure than the rest.", "The optical frequencies at Γ are without the shift of the longitudinal modes.", "The sums over the modes are given whether or not the crystal survives to each temperature, and leave out anharmonicity, thermal expansion and the spins' part.", "An instability between the calculated wavevectors could be missed, as could a weak one to a uniform strain.", "The Debye temperature is that of a Debye spectrum with the same mean frequency, and can lie far from the usual one, which rests on the sound waves.", "Wavevectors q are in the reciprocal axes of the conventional cell. After ≡ comes the shortest equivalent one.", "The remaining notes are on the crystal's structure and ground state.", "Without a U, the gap in r²SCAN+rVV10 of a compound with moments on an open d shell can be several times too narrow.", "r²SCAN+rVV10 can choose the wrong magnetic order, or give one to a crystal that really has none."], "caution": "Some of these results are doubtful; see the notes after them.", "structure": {"cell": {"a": 6.03, "b": 10.45, "c": 6.781, "beta": 107.02}, "sites": [["Mn", "4g", 0, 0.1673, 0], ["P", "4i", 0.4438, 0, 0.8305], ["S", "4i", 0.2558, 0, 0.248], ["S", "8j", 0.2449, 0.3373, 0.2497]], "relaxed_in": "r²SCAN+rVV10", "starting_structure": "a calculated one from the Materials Project"}, "values": {"has_imaginary_modes": false, "highest_frequency_cm-1": 606, "optical_frequencies_at_gamma_cm-1": [75, 112, 112, 146, 146, 149, 153, 153, 184, 186, 194, 198, 221, 225, 244, 250, 252, 272, 274, 300, 380, 445, 562, 563, 566, 567, 568], "highest_longitudinal_frequency_at_gamma_cm-1": 599, "frequencies_at_zone_boundary_cm-1": {"q = (0, 0, 1/2)": [27, 27, 58, 76, 111, 111, 144, 144, 152, 154, 154, 183, 188, 193, 198, 224, 224, 234, 249, 252, 272, 274, 311, 381, 448, 560, 564, 567, 568, 569], "q = (1, 0, 1/2) ≡ (0, 1, 1/2)": [68, 78, 101, 102, 103, 116, 124, 142, 154, 159, 160, 186, 194, 197, 213, 223, 225, 236, 238, 262, 263, 269, 286, 377, 446, 567, 573, 576, 578, 598], "q = (1/2, 1/2, 1/2)": [69, 76, 98, 101, 103, 116, 124, 144, 154, 156, 157, 186, 195, 198, 215, 221, 226, 238, 240, 261, 262, 268, 286, 377, 446, 567, 569, 575, 582, 599], "q = (1, 0, 0) ≡ (0, 1, 0)": [70, 73, 96, 100, 104, 112, 129, 146, 153, 155, 160, 187, 197, 198, 215, 219, 224, 242, 247, 260, 261, 269, 279, 376, 445, 565, 567, 575, 581, 606], "q = (1/2, 1/2, 0)": [71, 73, 96, 102, 103, 113, 128, 145, 154, 158, 163, 185, 194, 197, 216, 222, 222, 240, 244, 261, 261, 269, 281, 376, 446, 565, 567, 578, 580, 603]}, "dispersion_cm-1": {"(ζ, 0, 0)": {"ζ = 0": [0, 0, 0, 75, 112, 112, 146, 146, 149, 153, 164, 184, 194, 198, 206, 221, 225, 244, 252, 259, 272, 274, 300, 380, 445, 562, 563, 567, 568, 596], "ζ = 1/2*": [65, 80, 88, 101, 109, 115, 130, 138, 154, 162, 171, 181, 188, 202, 212, 221, 222, 243, 245, 259, 265, 268, 281, 375, 446, 566, 567, 574, 586, 598], "ζ = 1": [70, 73, 96, 100, 104, 112, 129, 146, 153, 155, 160, 187, 197, 198, 215, 219, 224, 242, 247, 260, 261, 269, 279, 376, 445, 565, 567, 575, 581, 606]}, "(0, ζ, 0)": {"ζ = 0": [0, 0, 0, 75, 112, 112, 146, 146, 149, 153, 163, 186, 192, 198, 209, 221, 225, 244, 250, 262, 272, 274, 300, 380, 445, 562, 563, 566, 567, 599], "ζ = 1/2*": [34, 59, 78, 90, 111, 113, 128, 144, 151, 163, 170, 184, 188, 197, 213, 219, 223, 243, 253, 256, 264, 273, 289, 379, 445, 564, 567, 569, 574, 603], "ζ = 1": [70, 73, 96, 100, 104, 112, 129, 146, 153, 155, 160, 187, 197, 198, 215, 219, 224, 242, 247, 260, 261, 269, 279, 376, 445, 565, 567, 575, 581, 606]}, "(0, 0, ζ)": {"ζ = 0": [0, 0, 0, 75, 112, 112, 146, 146, 150, 153, 153, 184, 186, 194, 198, 221, 225, 244, 250, 252, 272, 274, 308, 380, 448, 562, 563, 566, 567, 568], "ζ = 1/4*": [19, 20, 41, 76, 111, 111, 145, 145, 152, 153, 153, 185, 187, 192, 199, 222, 224, 239, 251, 251, 273, 273, 309, 381, 448, 562, 563, 566, 568, 568], "ζ = 1/2": [27, 27, 58, 76, 111, 111, 144, 144, 152, 154, 154, 183, 188, 193, 198, 224, 224, 234, 249, 252, 272, 274, 311, 381, 448, 560, 564, 567, 568, 569]}}, "density_of_states": {"bin_width_cm-1": 40, "percent_of_modes": [1, 8, 12, 11, 14, 14, 14, 3, 0, 3, 0, 3, 0, 0, 16, 1]}, "mean_frequency_cm-1": 259, "mean_frequency_by_element_cm-1": {"Mn": 132, "P": 413, "S": 250}, "debye_temperature_of_the_mean_frequency_K": 497, "widest_gap_cm-1": 112, "branch_groups": [{"branches": 23, "range_cm-1": [0, 311], "kinetic_energy_percent": {"S": 64, "Mn": 26, "P": 10}}, {"branches": 1, "range_cm-1": [373, 381], "kinetic_energy_percent": {"S": 82, "P": 18}}, {"branches": 1, "range_cm-1": [445, 448], "kinetic_energy_percent": {"S": 76, "P": 24}}, {"branches": 5, "range_cm-1": [560, 606], "kinetic_energy_percent": {"P": 66, "S": 34}}], "zero_point_energy_meV_per_atom": 48.2, "vibrational_free_energy_meV_per_atom": {"50 K": 48, "100 K": 45, "200 K": 31, "298 K": 9, "600 K": -101, "1000 K": -305}, "vibrational_entropy_J_per_K_mol_atoms": {"50 K": 2.2, "100 K": 7.8, "200 K": 18.4, "298 K": 26.4, "600 K": 42.4, "1000 K": 54.8}, "isochoric_heat_capacity_J_per_K_mol_atoms": {"50 K": 4.8, "100 K": 11.7, "200 K": 18.5, "298 K": 21.3, "600 K": 23.9, "1000 K": 24.5}, "isochoric_specific_heat_at_298_K_J_per_g_K": 0.586, "mean_on_site_force_constant_N_per_m": {"Mn": 68, "P": 380, "S": 153}, "rms_displacement_along_one_axis_at_298_K_Å": {"Mn": 0.12, "P": 0.09, "S": 0.104}, "rms_displacement_along_one_axis_at_0_K_Å": {"Mn": 0.053, "P": 0.046, "S": 0.053}, "rms_displacement_by_axis_at_298_K_Å": {"Mn": {"a": 0.107, "b": 0.107, "c": 0.14}, "P": {"a": 0.083, "b": 0.083, "c": 0.101}, "S": {"a": 0.098, "b": 0.098, "c": 0.114}}}, "measured": ["Measured: highest zone-centre phonon 580 cm⁻¹ (at room temperature, by Raman spectroscopy, on a single crystal).", "Measured: highest zone-centre phonon 581 cm⁻¹ (monoclinic layered, single crystal, 300 K, Raman scattering).", "Measured: highest zone-centre phonon 580.6 cm⁻¹ (293 K, Raman)."], "ground_state": {"method": "r²SCAN+rVV10", "program": "dft", "energy_above_hull_meV_per_atom": 0, "magnetic_order": "antiferromagnetic"}, "notes_on_the_results": {"notes": ["For the interpolation, each force constant, apart from the dipoles' part, which is summed by Ewald's method, is shared among its pair's periodic images, with weights that fall as the seventh power of their distance, and the shares are then adjusted to meet Born and Huang's conditions of rotational invariance and zero stress. That leaves the modes at the superlattice's own wavevectors as they were calculated.", "The zone's boundary is listed only where a wave doubles the cell. The softest mode there has 51% of its kinetic energy on S, 32% on Mn and 17% on P, and moves the atoms mostly along b.", "The displacements are rough, since they rest on long waves that slide layers, chains or molecules past one another.", "The forces are those of its calculated antiferromagnetic order at 0 K.", "The dispersion's lines are in the reciprocal axes of the conventional cell, and run from Γ up to the wave that doubles the primitive cell. A point with * is interpolated, which is least sure for the lowest branches, and can make a real mode imaginary, or an imaginary one real. At ζ = 0 the longitudinal modes have their shift for that direction."]}, "run_times": {"this_property": ["r²SCAN+rVV10 single point, 77 runs (spin-polarised): from 11 s (10 atoms, 128 k-points) to 45 s (20 atoms, 64 k-points) on 16 vCPUs (AMD EPYC), summing to 34 min.", "PBEsol+U single point (10 atoms, 48 k-points, spin-polarised): 13 s on 4 vCPUs (AMD EPYC).", "PBEsol+U relaxation (10 atoms, 48 k-points, spin-polarised, 9 steps): 49 s on 4 vCPUs (AMD EPYC).", "PBEsol+U relaxation (10 atoms, 180 k-points, spin-polarised, 2 steps): 10 s on 16 vCPUs (AMD EPYC).", "PBEsol+U single point with band energies, 2 runs (10 atoms, 180 k-points, spin-polarised): 15 s (bands at 33 k-points) and 20 s (bands at 99 k-points) on 16 vCPUs (AMD EPYC).", "PBEsol+U single point with band energies (10 atoms, 180 k-points, bands at 11 k-points, spin-polarised): 38 s on 4 vCPUs (AMD EPYC).", "PBEsol+U DFPT permittivity and Born charges with their ground state (10 atoms, 80 k-points, 96-point k-mesh for the field's response in a reduced basis, 576-point k-mesh for the sum of the electric susceptibility, spin-polarised): 2.5 min on 16 vCPUs (AMD EPYC).", "phonopy, phonon spectrum and thermal properties from given force constants (10 atoms): 4 s on 4 vCPUs (AMD EPYC).", "phonopy, phonon spectrum and thermal properties from given force constants (10 atoms): 20 s on 1 vCPU (Intel Xeon).", "phonopy, phonon density of states from given force constants (10 atoms): 8 s on 1 vCPU (Intel Xeon).", "phonopy, phonon dispersion from given force constants (10 atoms): 1 s on 1 vCPU (Intel Xeon).", "Together these used 10 vCPU-hours."]}}